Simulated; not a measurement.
{"formula": "Th2O(PO4)2", "space_group": "Cmce", "property": "point defect", "of": {"defect": "O vacancy", "site": ["O", "4a", 0, 0, 0]}, "method": {"name": "DD-RSH-CAM supercell at one k-point, with the atoms held where r²SCAN left them after a search in PBEsol, and corrected for its size", "program": "VASP 6.6.1, with our DFT code for the band gap and the permittivities, and pydefect 0.10.1 for the correction", "known_error": "Seven anion vacancies' levels were 0.2 eV from measured ones on average."}, "notes": ["The remaining notes are on the crystal's structure and ground state.", "The gap in r²SCAN is typically 20 to 30% too narrow, by our tests."], "caution": "Some of these results are doubtful; see the notes after them.", "structure": {"cell": {"a": 7.219, "b": 9.266, "c": 12.915}, "sites": [["Th", "8f", 0, 0.2072, 0.0725], ["P", "8f", 0, 0.1104, 0.3595], ["O", "4a", 0, 0, 0], ["O", "8f", 0, 0.0519, 0.6236], ["O", "8f", 0, 0.1462, 0.2448], ["O", "16g", 0.167, 0.1822, 0.416]], "relaxed_in": "r²SCAN", "starting_structure": "a calculated one from the Materials Project"}, "values": {"host_band_gap_eV": 9.26, "stable_charges": [2, 1, 0, -1], "transition_levels": [{"charges": "+2/+1", "above_valence_band_eV": 5.21, "below_conduction_band_eV": 4.05}, {"charges": "+1/0", "above_valence_band_eV": 7.05, "below_conduction_band_eV": 2.21}, {"charges": "0/-1", "above_valence_band_eV": 8.29, "below_conduction_band_eV": 0.98}]}, "ground_state": {"method": "r²SCAN", "program": "our DFT code", "energy_above_hull_meV_per_atom": 9, "magnetic_order": "none"}, "notes_on_the_results": {"notes": ["Charges from +2 to −2 were calculated, in a supercell of 104 atoms whose images lie 11.7 Å apart. There, at one mean-value k-point, away from Γ, VASP relaxed twelve defect structures with PBEsol, and then, with r²SCAN, the best at each charge that the defect held. A relaxation stops, often at its first step in the second functional, once it is predicted to gain under 4 meV more in the first or 8 meV in the second, and that gain is counted. One that runs out of steps may have up to 50 meV left. The size correction (after Kumagai and Oba) uses a static permittivity of 8.7 to 9.6 by axis. Of three sites it is on the one that is lowest at a charge of +2, by 0.98 and 1.89 eV in PBEsol. Its other charges were started only there, and on another site its levels may differ. Of the four sites that O has, only three were calculated.", "VASP then ran DD-RSH-CAM on five of the defect's structures and on the perfect cell, with the atoms held. Those are the states that were stable in r²SCAN or might become so, and the hybrid hasn't tested any other charge. The valence-band top is the perfect cell's highest level, moved by r²SCAN's step from its k-point to the true top, and the gap of 9.3 eV is DD-RSH-CAM's by our DFT code. These values leave out spin–orbit coupling, which narrows the ground state's gap by 0.10 eV. DD-RSH-CAM's share of exact exchange falls from 100% at short range to 34% at long range, which is the inverse of the crystal's electronic permittivity, and is half way between at 0.4 Å. Where a band edge is made of f levels, DD-RSH-CAM's gap can be far too wide. In our tests of CeO₂ and ThO₂, whose f shells are empty, it is 5.0 and 7.3 eV, where HSE06 gives 3.6 and 6.1.", "As the Fermi level rises through the gap, the defect's charge goes from +2 to +1, then 0, then −1. (+2/+1) lies 5.21 eV above the valence-band top and 4.05 eV below the conduction-band bottom. (+1/0) lies 7.05 eV above the valence-band top and 2.21 eV below the conduction-band bottom. (0/−1) lies 8.29 eV above the valence-band top and 0.98 eV below the conduction-band bottom.", "Counting from the valence-band top, the study from r²SCAN's energies, in HSE06's gap of 7.0 eV, has (+2/+1) at 3.54 eV; (+1/0) at 5.39 eV; (0/−1) at 6.27 eV. That puts (+2/+1) 3.41 eV, (+1/0) 1.56 eV and (0/−1) 0.68 eV below HSE06's conduction-band bottom.", "At a charge of +2, its 2 nearest Th (at first 2.14 Å away) move about 0.35 Å outwards. At a charge of +1, with one unpaired electron and 89% of the atoms' spin on two Th, its 2 nearest Th (at first 2.14 Å away) move about 0.1 Å outwards. At a charge of 0, its 2 nearest Th (at first 2.14 Å away) move by under 0.05 Å on average. At a charge of −1, with one unpaired electron and 83% of the atoms' spin on two Th, its 2 nearest Th (at first 2.14 Å away) move about 0.25 Å inwards.", "At a charge of −2, DD-RSH-CAM leaves a force of 0.9 eV/Å, net of any in the perfect cell, on an atom of a localised state that misses being stable by 0.21 eV, so that state might gain up to some tenths of an eV by relaxing.", "Much of the conduction-band bottom lies on Th, whose 5f levels r²SCAN misplaces, so the defect's levels are less sure than usual.", "In the study in r²SCAN, the last electron at a charge of −1 is bound hardly more deeply, if at all, than one that traps itself in the perfect crystal, which gains 0.86 eV with its self-interaction avoided. So it may belong or pass to the host, and that charge may not be stable."]}, "run_times": {"this_property": ["Our DFT code, r²SCAN DFPT permittivity and Born charges with their ground state (26 atoms, 24 k-points, further k-points of its own for the field's response): 20 s on 16 vCPUs (AMD EPYC).", "Our DFT code, RPA@r²SCAN dielectric matrix at one q-point with its ground state (26 atoms, 3 k-points, 1,802 empty bands, 150 eV screening cutoff): 72 s on 16 vCPUs (Intel Xeon).", "Our DFT code, DD-RSH-CAM single point (26 atoms, 16 k-points): 3.2 min on 16 vCPUs (Intel Xeon).", "Our DFT code, r²SCAN single point (26 atoms, 24 k-points): 16 s on 4 vCPUs (Intel Xeon).", "Our DFT code, HSE06 single point (26 atoms, 16 k-points): 49 s on 16 vCPUs (AMD EPYC).", "Our DFT code, r²SCAN single point with band energies (26 atoms, 75 k-points, bands at 4 k-points): 6 s on 16 vCPUs (AMD EPYC).", "Our DFT code, r²SCAN DFPT Γ-point phonons, permittivity and Born charges with their ground state (26 atoms, 24 k-points, further k-points of its own for the field's response): 84 s on 16 vCPUs (Intel Xeon).", "pydefect, finite-size charge corrections, 18 runs: 2 to 4 s each on 4 vCPUs, summing to 39 s.", "Its runs, timed or not, include those on the perfect crystal, and the semilocal search for the defect's structures."]}}